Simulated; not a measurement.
{"formula": "CsNa2BO3", "space_group": "Pmmn", "property": "surface energy and band edges", "of": {"face": "(0 1 0)", "termination": "Na, with CsBO3 at 1.44 Å beneath it as cut"}, "method": {"name": "r²SCAN on a slab, with HSE06 for the band edges that are marked so", "program": "dft", "known_error": "In our tests on ten faces, ionisation energies were on average 0.4 eV off in HSE06 and 0.8 in r²SCAN, and up to 1.1 and 1.7 too low (MgO), and seven faces' affinities 0.3 and 0.4 eV off on average, and up to 0.9 and 1.2; the surface energy is untested."}, "notes": ["The cut breaks 12.4 Na–O (2.39 Å) and 6.2 Cs–O (3.24 Å) bonds per nm², for the two new faces together.", "The slab is bare and stoichiometric. A learned potential (PET-OMat) chose its cut and starting positions, from which r²SCAN relaxed it, with its middle held. A reconstruction may have been missed.", "The remaining notes are on the crystal's structure and ground state.", "The gap in r²SCAN is typically 20 to 30% too narrow, by our tests."], "structure": {"origin_choice": 2, "cell": {"a": 5.791, "b": 6.227, "c": 5.576}, "sites": [["Cs", "2a", 0.25, 0.25, 0.13], ["Na", "4e", 0.25, 0.5184, 0.6398], ["B", "2b", 0.25, 0.75, 0.2194], ["O", "2b", 0.25, 0.75, 0.9719], ["O", "4f", 0.544, 0.25, 0.6497]], "relaxed_in": "r²SCAN", "starting_structure": "a measured one from the Crystallography Open Database", "slab": {"atoms": 42, "thickness_A": 18.7, "surface_cell": {"a": 5.58, "b": 5.79, "gamma": 90.0}}}, "values": {"surface_energy_J_per_m2": 0.52, "ionisation_energy_eV": 2.28, "electron_affinity_eV": -1.98, "ionisation_energy_hse06_eV": 3.08, "electron_affinity_hse06_eV": -2.12, "tensile_surface_stress_averaged_over_directions_N_per_m": -0.3, "outer_atoms_move_out_from_slab_middle_A": {"Na": -0.37}}, "ground_state": {"method": "r²SCAN", "program": "dft", "energy_above_hull_meV_per_atom": 0, "magnetic_order": "none"}, "notes_on_the_results": {"notes": ["The slab's lowest empty level lies 2.3 eV below the crystal's conduction band. It isn't counted as a state of the face, since it is bound by under 0.7 eV, if at all, and so probably spreads into the vacuum."]}, "run_times": {"this_property": ["The learned potential PET-OMat, first guess at the structure, which DFT may not use (14 atoms): 12 s on 4 vCPUs (AMD EPYC).", "The learned potential PET-OMat, screening and relaxations of candidate slabs, 3 runs (at most 128 atoms): from 1.8 min (1 face) to 13 min (15 faces) on 16 vCPUs (AMD EPYC), summing to 17 min.", "r²SCAN relaxation in a fixed cell, 6 runs (cell with vacuum): from 9 s (28 atoms, 9 k-points, 7 steps) to 88 s (140 atoms, 4 k-points, 6 steps) on 16 vCPUs, summing to 2.9 min.", "r²SCAN single point, 6 runs (cell with vacuum): from 13 s (42 atoms, 16 k-points) to 43 s (140 atoms, 6 k-points) on 16 vCPUs (AMD EPYC), summing to 2.2 min.", "r²SCAN single point, 6 runs: from 8 s (14 atoms, 72 k-points) to 51 s (28 atoms, 16 k-points, cell with vacuum) on 4 vCPUs, summing to 2.3 min.", "r²SCAN single point with band energies, 3 runs (cell with vacuum): from 25 s (42 atoms, 16 k-points, bands at 28 k-points) to 94 s (140 atoms, 6 k-points, bands at 14 k-points) on 16 vCPUs (AMD EPYC), summing to 2.8 min.", "r²SCAN single point with band energies, 2 runs (14 atoms, 36 k-points, bands at 1 k-point): 10 to 13 s each on 4 vCPUs (Intel Xeon).", "HSE06 single point, 4 runs: from 7 s (14 atoms, 36 k-points) to 2.7 min (84 atoms, 4 k-points, cell with vacuum) on 16 vCPUs (AMD EPYC), summing to 3.7 min.", "Together these used 7.9 vCPU-hours.", "These runs were for 3 cuts of its faces together."]}}